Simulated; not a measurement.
{"molecule": "Y(OEt)3", "what": "The cross section and rate for the ionisation of triethoxoyttrium by electrons, with its polarisability, in the gas", "formula": "C6H15O3Y", "ligands": {"OEt": "ethoxo"}, "about": "Each species is calculated as one molecule in vacuum, in its lowest form found. Molecules are chosen to fill series, and some have never been made.", "series": ["The ions of M(OEt)3, in the gas", "The ions of Y(OEt)2X, in the gas", "The ions of YX3, in the gas", "The ions of YH₃₋ₙ(OEt)ₙ, in the gas", "The ions of YCl₃₋ₙ(OEt)ₙ, in the gas", "The ions of Y(NH2)₃₋ₙ(OEt)ₙ, in the gas", "The ions of Y(OH)₃₋ₙ(OEt)ₙ, in the gas"], "method": {"structure": "The lowest form found of the neutral, a singlet, from starts that the learned potential OrbMol-v2 proposed. It was relaxed in ωB97X-D3(BJ), in PySCF.", "cross_section": "The binary-encounter-Bethe (BEB) model of Kim and Rudd (Phys. Rev. A 50, 3954), a formula with no fitted constant, on the binding and kinetic energies of Hartree–Fock orbitals from PySCF 2.15.1. Those are in def2-TZVP. The level with the largest share (88%) of the orbital that ωB97X-D3(BJ)'s ion lacks is moved to ωB97M-V's vertical ionisation energy, as is any that lies above that, and the others keep Hartree–Fock's energies, which are often too deep. The rates depend strongly on those levels, so they're rougher than the peak. It's the total over all the ions that a collision gives, but leaves out excitation followed by autoionisation. Orbitals of like energies are listed together. Atoms beyond Ne have that basis uncontracted, and SBKJC core potentials, after Huo and Kim (Chem. Phys. Lett. 319, 576). Ionisation from those cores is left out.", "on_G₀W₀'s_levels": "The same sum, on ωB97X-D3(BJ)'s orbitals in that basis, with their binding energies from PySCF's G₀W₀ (density-fitted, by analytic continuation), and with no level moved. Each estimates a band of the photoelectron spectrum, without spin–orbit coupling, though beyond about 20 eV a real band often breaks up into satellites. Levels that DFT puts deeper than 40 eV only keep DFT's energies, and are marked so. A level's make-up is Löwdin's, in the free atoms' orbitals.", "dipole_and_polarisability": "ωB97M-V without its VV10 term, in PySCF, with all electrons in x2c-TZVPPall and diffuse functions. The polarisability is the electronic part alone, from the dipole in small static fields."}, "checks_against_measurements": ["On 1 measured peak cross section of a transition metal's compound, BEB on Hartree–Fock's levels is off by 0.30 Å² (2.0%), but that is too few to judge. BEB on G₀W₀'s levels is off by 9.7%.", "The rates, and the cross sections away from the peak, aren't checked.", "On 23 measured first photoelectron bands of transition metals' compounds (mostly closed shells), G₀W₀ is off by a mean of 0.25 eV (2.6%) and at most 0.7 eV, which passes the limit of 5% that was set beforehand. Their deeper levels aren't checked.", "On 16 measured polarisabilities (of hydrides, halides, three metallocenes and OsO4), ωB97M-V is off by a mean of 0.31 Å³ (3.6%), which passes the limit of 6% that was set beforehand, as do its trends. It had no case like this one, so this counts as unchecked."], "vertical_ionisation_energy_eV": {"ωB97M-V": 9.27, "PBE0-D3(BJ)": 8.57, "r²SCAN-D4": 8.1, "B2GP-PLYP-D3(BJ)": 9.39}, "Hartree–Fock_orbitals_[binding_eV,kinetic_eV,electrons]": [[10.9, 51.5, 4, "moved to the ionisation energy"], [11.2, 49.4, 8], [13.8, 33.3, 12], [15.0, 44.1, 4], [15.2, 42.5, 2], [16.3, 39.9, 4], [16.7, 40.9, 2], [16.9, 28.4, 6], [21.9, 39.8, 6], [26.6, 40.2, 6], [33.0, 55.2, 4], [34.8, 69.4, 2], [35.0, 36.5, 2], [36.9, 49.5, 4], [60.1, 24.3, 2], [305.6, 436.0, 12], [557.8, 794.4, 6]], "BEB_cross_section_Å²": {"10 eV": 0.166, "12 eV": 0.894, "15 eV": 2.9, "20 eV": 8.05, "30 eV": 15.9, "50 eV": 23.0, "70 eV": 25.0, "100 eV": 24.8, "200 eV": 20.3, "500 eV": 12.1, "1000 eV": 7.41}, "its_peak": {"eV": 81, "Å²": 25.2}, "BEB_rate_coefficient_for_Maxwellian_electrons_m³_per_s": {"kT = 2 eV": {"value": 5.2e-16, "with_the_methods'_highest_and_lowest_ionisation_energies": [5e-16, 8.5e-16]}, "kT = 3 eV": {"value": 4.3e-15, "with_the_methods'_highest_and_lowest_ionisation_energies": [4.2e-15, 5.7e-15]}, "kT = 5 eV": {"value": 2.9e-14, "with_the_methods'_highest_and_lowest_ionisation_energies": [2.9e-14, 3.4e-14]}, "kT = 10 eV": {"value": 1.6e-13, "with_the_methods'_highest_and_lowest_ionisation_energies": [1.6e-13, 1.7e-13]}}, "on_G₀W₀'s_levels": {"G₀W₀_levels_[binding_eV,kinetic_eV,electrons,make-up]": [[9.6, 55.1, 4, "74% O 2p"], [9.9, 51.9, 8, "63% O 2p"], [13.0, 33.9, 10, "46% C 2p, 35% H 1s"], [13.2, 32.8, 2, "49% C 2p, 36% H 1s"], [13.7, 43.7, 4, "54% C 2p, 30% O 2p"], [13.9, 42.0, 2, "54% C 2p, 31% O 2p"], [15.0, 40.3, 4, "42% C 2p, 30% O 2p"], [15.3, 41.4, 2, "39% C 2p, 36% O 2p"], [15.6, 27.6, 6, "59% C 2p, 25% H 1s"], [19.6, 41.2, 4, "32% H 1s, 30% C 2s"], [19.8, 40.9, 2, "31% C 2s, 31% H 1s"], [23.4, 41.7, 6, "49% C 2s, 27% H 1s"], [28.7, 63.7, 4, "44% O 2s"], [29.4, 69.0, 2, "61% O 2s"], [32.1, 36.4, 2, "99% Y 4p"], [32.5, 40.6, 4, "76% Y 4p"], [53.2, 24.4, 2, "97% Y 4s", "DFT's"], [279.7, 435.6, 12, "99% C 1s", "DFT's"], [521.6, 793.8, 6, "100% O 1s", "DFT's"]], "BEB_cross_section_Å²": {"10 eV": 0.115, "12 eV": 1.34, "15 eV": 4.09, "20 eV": 10.2, "30 eV": 19.0, "50 eV": 26.6, "70 eV": 28.4, "100 eV": 28.0, "200 eV": 22.6, "500 eV": 13.4, "1000 eV": 8.16}, "its_peak": {"eV": 78, "Å²": 28.5}, "BEB_rate_coefficient_for_Maxwellian_electrons_m³_per_s": {"kT = 2 eV": 7.2e-16, "kT = 3 eV": 5.7e-15, "kT = 5 eV": 3.7e-14, "kT = 10 eV": 1.9e-13}, "agreement": "Its first level, at 9.48 eV, is 2% above ωB97M-V's vertical ionisation energy. Its peak is 13% above that on Hartree–Fock's levels, and its rate at kT = 3 eV is 34% above theirs."}, "in_ωB97M-V": {"dipole_moment_D": 0.08, "mean_polarisability_Å³": 19.3}, "atoms_in_ωB97X-D3(BJ)_Å": "Y 0.000 0.000 0.000; C 3.583 0.683 -2.107; C 2.142 1.004 -2.488; O 1.246 0.605 -1.495; H 3.858 1.196 -1.171; H 4.284 1.003 -2.896; H 3.709 -0.402 -1.956; H 1.895 0.504 -3.445; H 2.046 2.093 -2.667; C -1.583 1.449 3.588; C -0.190 1.648 3.001; O -0.050 1.006 1.769; H -2.350 1.857 2.909; H -1.791 0.376 3.732; H -1.681 1.955 4.562; H 0.012 2.732 2.887; H 0.567 1.263 3.713; C -2.826 -2.926 0.975; C -2.088 -2.699 -0.340; O -1.215 -1.612 -0.265; H -2.111 -3.123 1.790; H -3.513 -3.786 0.903; H -3.415 -2.035 1.246; H -2.823 -2.535 -1.152; H -1.525 -3.615 -0.610", "run_times": ["ωB97X-D3(BJ) relaxations of a neutral species, with its vibrations, and its single points in four functionals and with spin–orbit coupling, and its ions at that structure, its Hartree–Fock orbitals and its dipole in small fields, in PySCF (25 atoms): 1,260 s on 16 vCPUs (AMD EPYC).", "ωB97X-D3(BJ) single points of a neutral and its cation, with the neutral's Hartree–Fock orbitals and G0W0 levels, in PySCF (25 atoms): 160 s on 16 vCPUs (AMD EPYC)."]}